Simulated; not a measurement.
{"formula": "Y4BiTe2Se", "space_group": "P2/m", "property": "orbital make-up of the electronic states", "method": {"name": "r²SCAN+rVV10, with Löwdin's projections of the states", "program": "our DFT code", "known_error": "In our tests on 61 crystals, our DFT code and VASP agreed within 0.05 eV on a centre and 1 point on a share nine times in ten, but another choice of orbitals often changes a share by 10 to 60% of itself, and typically moves a centre by 0.1 eV, or by 0.3 for an early metal's d and 0.7 for a metal's p."}, "notes": ["Our DFT code projects the states on free atoms' orbitals, made orthogonal by Löwdin's method, and our own script averages over energy, so counts and shares are approximate.", "A shell's centre is the mean energy of the middle 80% of its filled states, over all its element's atoms, and its marks are the means around their 10% and 90% points. Its count includes its share of the bonds, so a formally empty shell has one too.", "Energies are from the Fermi level, and states are counted down to −17 eV. A shell may have gaps between its marks, so its centre is a mean and needn't be a level. Weight in a distant band can pull a mark far out, and the centre too.", "Densities of states are of both spins, and are converged to about 5%, except beside narrow peaks and in dips. Those at the Fermi level are averaged over about 0.1 eV, so beside a steep edge they take in its tail.", "The rest of the states lies in shells that aren't named, such as most elements' outer s, or in no orbital, as between the atoms. Most metals' empty p shells aren't projected on, so their neighbours' counts and shares take in part of that weight.", "The d shell of Y is wide enough to take in part of the neighbours' states, so its weight in the filled states and at the Fermi level can be too high.", "These states are calculated without spin–orbit coupling, which would split Bi 6p, Se 4p and Te 5p."], "structure": {"cell": {"a": 7.46, "b": 4.283, "c": 7.489, "beta": 109.34}, "sites": [["Y", "2m", 0.2739, 0, 0.7734], ["Y", "2n", 0.2633, 0.5, 0.2367], ["Bi", "1a", 0, 0, 0], ["Te", "1f", 0, 0.5, 0.5], ["Te", "1g", 0.5, 0, 0.5], ["Se", "1e", 0.5, 0.5, 0]], "relaxed_in": "r²SCAN+rVV10", "starting_structure": "a calculated one from the Alexandria database"}, "values": {"filled_shells": {"Y 4d": {"electrons_per_atom": 2.2, "centre_eV": null, "lower_mark_eV": null, "upper_mark_eV": -0.3}, "Bi 6s": {"electrons_per_atom": 1.5, "centre_eV": -11.68, "lower_mark_eV": -11.8, "upper_mark_eV": -11.2}, "Bi 6p": {"electrons_per_atom": 3.8, "centre_eV": -3.05, "lower_mark_eV": -4.8, "upper_mark_eV": -2.1}, "Te 5s": {"electrons_per_atom": 1.6, "centre_eV": -12.75, "lower_mark_eV": -13.2, "upper_mark_eV": -12.2}, "Te 5p": {"electrons_per_atom": 4.6, "centre_eV": -4.4, "lower_mark_eV": -5.7, "upper_mark_eV": -3.0}, "Se 4p": {"electrons_per_atom": 4.6, "centre_eV": -5.28, "lower_mark_eV": -6.0, "upper_mark_eV": -4.2}}, "states_at_the_fermi_level_per_eV_per_atom": 0.43, "mean_states_per_eV_per_atom_in_ranges_from_the_fermi_level": {"−1.5 to 0 eV": 0.25, "−0.3 to 0 eV": 0.37, "0 to 0.3 eV": 0.46, "0 to 1.5 eV": 0.71}, "shares_at_the_fermi_level_percent": {"Y 4d": 84, "Te 5p": 5, "Bi 6p": 3, "Se 4p": 1, "the rest": 7}, "states_at_the_fermi_level_per_eV_per_atom_of_its_element": {"Y 4d": 0.72, "Bi 6s": 0.006, "Bi 6p": 0.088, "Te 5s": 0.005, "Te 5p": 0.078, "Se 4p": 0.04}}, "ground_state": {"method": "r²SCAN+rVV10", "program": "our DFT code", "energy_above_hull_meV_per_atom": 46, "magnetic_order": "none"}, "notes_on_the_results": {"notes": ["Part of Y 4d lies far down, among the s bands, which pull its lower mark down to −9.2 eV, and can pull its centre too, which comes out at −3.30 eV, so neither is given as a value.", "Within 1.5 eV of the Fermi level the density of states, per eV and atom and averaged over about 0.1 eV, is highest (1.20) at the upper end of that range. Within 1.5 eV of the Fermi level it is lowest (0.036) at the lower end of that range."]}, "run_times": {"this_property": ["Our DFT code, r²SCAN+rVV10 single point with density of states (8 atoms, 200 k-points, 1,500-point k-mesh for the density of states): 36 s on 16 vCPUs (AMD EPYC)."]}}